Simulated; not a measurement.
{"formula": "CaMg5As4", "space_group": "P-3m1", "property": "surface energy and band edges", "of": {"face": "(1 0 -1 0)", "termination": "half a plane of CaMg, with Mg2As2 at 1.24 Å beneath it as cut"}, "method": {"name": "r²SCAN on a slab, with HSE06 for the band edges that are marked so", "program": "dft", "known_error": "In our tests on ten faces, ionisation energies were on average 0.4 eV off in HSE06 and 0.8 in r²SCAN, and up to 1.1 and 1.7 too low (MgO), and seven faces' affinities 0.3 and 0.4 eV off on average, and up to 0.9 and 1.2; the surface energy is untested."}, "notes": ["The band edges are the crystal's own, and leave out the face's states in the gap.", "The cut leaves half of one plane on each side, and a face that ends in a whole plane can have very different values.", "The cut breaks 11.7 Mg–As (2.62 to 2.93 Å) and 5.0 Ca–As (3.07 Å) bonds per nm², for the two new faces together.", "The slab is bare and stoichiometric. A learned potential (PET-OMat) chose its cut and starting positions, from which r²SCAN relaxed it, with its middle held. A reconstruction may have been missed.", "The remaining notes are on the crystal's structure and ground state.", "The gap in r²SCAN is typically 20 to 30% too narrow, by our tests."], "structure": {"cell": {"a": 4.304, "c": 13.853}, "sites": [["Ca", "1a", 0, 0, 0], ["Mg", "1b", 0, 0, 0.5], ["Mg", "2d", "1/3", "2/3", 0.1895], ["Mg", "2d", "1/3", "2/3", 0.6726], ["As", "2d", "1/3", "2/3", 0.3873], ["As", "2d", "1/3", "2/3", 0.8703]], "relaxed_in": "r²SCAN", "starting_structure": "a calculated one, made by putting other elements into a structure from the Materials Project or the Crystallography Open Database and relaxing it with the learned potential PET-OMat", "slab": {"atoms": 100, "thickness_A": 18.6, "surface_cell": {"a": 8.61, "b": 13.85, "gamma": 90.0}}}, "values": {"surface_energy_J_per_m2": 0.91, "ionisation_energy_eV": 3.44, "electron_affinity_eV": 1.93, "ionisation_energy_hse06_eV": 3.58, "electron_affinity_hse06_eV": 1.91, "gap_at_face_eV": 1.27, "empty_surface_states_below_conduction_bottom_eV": 0.24, "tensile_surface_stress_averaged_over_directions_N_per_m": -0.8, "outer_atoms_move_out_from_slab_middle_A": {"Ca": -0.28, "Mg": -0.81}}, "ground_state": {"method": "r²SCAN", "program": "dft", "energy_above_hull_meV_per_atom": 17, "magnetic_order": "none"}, "notes_on_the_results": {"notes": ["Another cut of this face gives 0.84 J/m²."]}, "run_times": {"this_property": ["The learned potential PET-OMat, first guess at the structure, which DFT may not use (10 atoms): 9 s on 4 vCPUs (AMD EPYC).", "The learned potential PET-OMat, screening and relaxations of candidate slabs, 3 runs (at most 128 atoms): from 45 s (1 face) to 7.6 min (13 faces) on 16 vCPUs, summing to 9.1 min.", "r²SCAN relaxation in a fixed cell, 8 runs (cell with vacuum): from 13 s (20 atoms, 12 k-points, 5 steps) to 87 s (100 atoms, 4 k-points, 5 steps) on 16 vCPUs (AMD EPYC), summing to 5.9 min.", "r²SCAN single point, 8 runs (cell with vacuum): from 12 s (40 atoms, 15 k-points) to 61 s (100 atoms, 6 k-points) on 16 vCPUs (AMD EPYC), summing to 3.4 min.", "r²SCAN single point, 8 runs: from 12 s (10 atoms, 70 k-points) to 24 s (20 atoms, 15 k-points, cell with vacuum) on 4 vCPUs (AMD EPYC), summing to 2.4 min.", "r²SCAN single point with band energies, 4 runs (cell with vacuum): from 46 s (40 atoms, 15 k-points, bands at 26 k-points) to 3.2 min (100 atoms, 6 k-points, bands at 17 k-points) on 16 vCPUs (AMD EPYC), summing to 6.2 min.", "r²SCAN single point with band energies, 2 runs (10 atoms, bands at 1 k-point): 6 s (54 k-points) and 7 s (36 k-points) on 4 vCPUs (AMD EPYC).", "HSE06 single point with band energies (10 atoms, 54 k-points, bands at 1 k-point): 12 s on 16 vCPUs (AMD EPYC).", "HSE06 single point, 4 runs (cell with vacuum): from 25 s (20 atoms, 6 k-points) to 1.8 min (60 atoms, 2 k-points) on 16 vCPUs (AMD EPYC), summing to 3.5 min.", "Together these used 7.7 vCPU-hours.", "These runs were for 4 cuts of its faces together."]}}